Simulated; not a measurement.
{"material": "amorphous As₂₄Ga₁₄Sb₁₄Se₄₈", "family": "infrared chalcogenide glasses", "design": {"base": "Se", "second": "Ga", "second_percent": 14, "third": "As", "third_percent": 24, "fourth": "Sb", "fourth_percent": 14}, "nominal_atomic_percent": {"As": 24.0, "Ga": 14.0, "Sb": 14.0, "Se": 48.0}, "method": "A learned potential (a NEP) cooled 6 melts of about 100 atoms (starting temperature 1200 K) at 0.7 K/ps, under 0.3 GPa, and another, PET-MAD, annealed them. r²SCAN+rVV10 then relaxed each glass's atoms and volume at 0 K. The melts were cooled under a load, which was chosen to bring six trial glasses near their measured densities. So fast a quench leaves more disorder than a real glass has, and the composition may really crystallise or unmix. The cells were relaxed in r²SCAN+rVV10 at one k-point, without spin, first by VASP and then more tightly by our DFT code, which moved a cell's atoms by up to 0.15 Å. The density, the neighbours, the spectrum and HSE06's levels are our DFT code's, of the cells as it left them. The moduli, the formation energy and any dielectric constant are VASP's, of the cells as VASP had left them. A cell counts as relaxed if no force is over 0.15 eV/Å. A learned potential proposes how the ions follow a strain or a field, and directions in which it slides are pinned. That can leave one cell's modulus a fifth too high. The moduli are Voigt's averages, an upper bound. Neighbours are counted within 0.4 Å of the sum of their covalent radii but not across four-membered rings, and their means are over the atoms. The mean bond length averages each kind of bond's median. The formation energy is from the elements' crystals and molecules, whose runs had their own cutoff and k-meshes, with no correction. The electrons' responses are plain r²SCAN's. The spectrum is our DFT code's, of independent electrons on a 2×2×2 mesh, with the empty bands raised by HSE06's shift. Tauc's line is fitted where α is 100,000 to 400,000 per cm. The index is at 1550 nm, from that spectrum alone. The index leaves out the defects' absorption, below the Tauc gap or under 0.25 eV in r²SCAN. From that cut up to the foot of the range of Tauc's fit, or to 0.2 eV above the cut if that is higher, ε₂ is capped by a curve of Tauc's form, (1 − cut/E)², which is scaled to meet the spectrum there, so that ε₂ falls to zero with no step. That shape is a choice. The index's standard error holds the cut and the cap still. A nearly gapless cell's index can be a fifth from the others'. In plain r²SCAN the mean gap of the cells is 0.69 eV at Γ, but 0.56 eV on the spectrum's mesh, so a gap at Γ can overstate a cell's band gap.", "check_against_measurements": {"summary": "Against measurements on chalcogenide films and glasses, this method's mean error, and its root-mean-square error in a change, were: density 3% low and 4% (32 cases, and 1 with no value); Young's modulus 14% low and 20% (32 cases); index 7% high and 11% (18 cases); dielectric constant κ 4% high and 24% (8 cases, and 2 with no value); Tauc gap 22% low and 29% (27 cases). Over amorphous materials of all sorts, they were 1% high and 2% for 50 bond lengths, and 1% high and 13% for 53 coordination numbers. Between like materials the Tauc gap did no better than predicting no change. There were too few cases to judge dielectric constant κ. No formation energy or thermal conductivity was compared. The check didn't have the cap on the spectrum, or our DFT code's relaxation, spectra and levels, so the errors with those are untested.", "properties": {"density": {"bar": "met", "least_change_taken_as_resolved": "10%"}, "Young's modulus": {"bar": "missed, with an error in a change of 20%, against a bar of 13% and 44% for predicting no change", "least_change_taken_as_resolved": "22%"}, "refractive index": {"bar": "missed, with an error in a change of 11%, against a bar of 3.5% and 22% for predicting no change", "least_change_taken_as_resolved": "13%"}, "mean bond length": {"bar": "missed, with an error in a change of 2.7% among films, against a bar of 2% and 22% for predicting no change", "least_change_taken_as_resolved": "4%"}, "mean coordination number": {"bar": "missed, with an error in a change of 13% (15% among films), against a bar of 10% and 69% for predicting no change", "least_change_taken_as_resolved": "17%"}}, "failed": {"Tauc gap, between like materials": "an error in a change of 29%, against a bar of 9% and 24% for predicting no change"}}, "density_g_per_cm3": {"mean": 4.887, "standard_error": 0.018, "cells": 6}, "youngs_modulus_gpa": null, "refractive_index": {"mean": 3.117, "standard_error": 0.02, "cells": 6}, "static_dielectric_constant": {"mean": 17.703, "standard_error": 1.011, "cells": 3}, "tauc_gap_ev": {"mean": 1.212, "standard_error": 0.055, "cells": 6}, "mean_coordination": {"mean": 2.84, "standard_error": 0.01, "cells": 6}, "mean_bond_length_angstrom": {"mean": 2.506, "standard_error": 0.003, "cells": 6}, "formation_energy_ev_per_atom": {"mean": -0.236, "standard_error": 0.002, "cells": 6}, "reuss_lower_bound_on_youngs_modulus_gpa": null, "neighbours": {"As": {"As": {"number": 1.611, "median_distance_angstrom": 2.498}, "Ga": {"number": 0.062, "median_distance_angstrom": 2.471}, "Sb": {"number": 0.438, "median_distance_angstrom": 2.71}, "Se": {"number": 0.951, "median_distance_angstrom": 2.419}}, "Ga": {"As": {"number": 0.107, "median_distance_angstrom": 2.471}, "Se": {"number": 3.881, "median_distance_angstrom": 2.42}}, "Sb": {"As": {"number": 0.75, "median_distance_angstrom": 2.71}, "Sb": {"number": 0.095, "median_distance_angstrom": 2.954}, "Se": {"number": 2.333, "median_distance_angstrom": 2.642}}, "Se": {"As": {"number": 0.476, "median_distance_angstrom": 2.419}, "Ga": {"number": 1.132, "median_distance_angstrom": 2.42}, "Sb": {"number": 0.681, "median_distance_angstrom": 2.642}}}, "spectrum": {"note": "Near and below the gap it includes the defect states that so fast a quench leaves. There one cell's transition can dominate, and so coarse a mesh can exaggerate it. Points that those lowest transitions dominate are left out.", "photon_energy_ev": [0.2, 1.2, 1.7, 2.2, 2.7, 3.2, 3.7, 4.2], "epsilon_2": [0.0, 0.92, 2.447, 5.22, 7.972, 9.869, 10.663, 10.948]}, "each_cells_hse06_gap_between_levels_at_gamma_ev": [0.495, 1.231, 0.78, 1.06, 1.315, 1.152], "hse06_shift_of_the_spectrum_ev": 0.386, "each_cells_refractive_index": [3.086, 3.124, 3.083, 3.122, 3.077, 3.207], "notes_on_the_results": {"why_null": "Values of youngs_modulus_gpa and reuss_lower_bound_on_youngs_modulus_gpa that aren't known to be sound are left out.", "remarks": ["Cell 1 gave no response to a field. As VASP had left it, its gap in r²SCAN is under 0.25 eV, which is too narrow for a finite field.", "HSE06's highest filled and lowest empty levels at Γ may be a defect's.", "HSE06's shift is how much further apart it puts the six levels on each side of the gap, on average, than r²SCAN does.", "Tauc's line is fitted to the cells' mean r²SCAN spectrum of independent electrons, raised by HSE06's shift, where α is 100,000 to 400,000 cm⁻¹.", "The cells that have a spectrum have a mean density of 4.887 g/cm³.", "The index depends on the place and the shape of its cut. With a linear ramp from 0.2 eV below the cut to 0.2 eV above it, in place of the cap, it would be 3.149."]}, "run_times": ["melt and quench on a learned NEP in LAMMPS, and an anneal on PET-MAD-S 1.6, 6 runs (100 atoms): 1,082 to 1,178 s each on 4 vCPUs (AMD EPYC).", "r²SCAN+rVV10 relaxation in our DFT code, 6 runs (100 atoms): 67 to 97 s each on 8 vCPUs (AMD EPYC).", "r²SCAN optical spectrum and HSE06 levels in our DFT code, 6 runs (100 atoms): 116 to 189 s each on 16 vCPUs (AMD EPYC, Intel Xeon)."]}